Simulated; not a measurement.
{"formula": "Tl3UTe4", "space_group": "P2/c", "property": "magnetic ground state among collinear orders", "method": {"name": "r²SCAN+rVV10", "program": "dft", "known_error": "On compounds of Ce, Yb and the actinides in our tests, it told rightly whether a magnet has a net moment or is an antiferromagnet in 29 of 41, and gave moments to 30 of 43 that have no magnetic order. Its competing phases and elements may have used any of our builds. Put on one zero, their energies agreed within 0.13 meV per atom in nine of ten, but about one magnetic run in fifty ended in another state."}, "notes": ["The moments are spins alone, and a site's is that within a sphere whose radius is about 0.4 of its atom's shortest bond.", "A label such as Te1 counts that element's sites, in the structure's order.", "The values with spin–orbit coupling rest on a further run, with no atom moved and the spins started along c. All the others leave it out. A small change in an actinide's spin doesn't show that the coupling matters little.", "A partly filled 5f shell has several states in r²SCAN, and a calculation can end in one that is up to 0.1 eV per atom above the lowest, with another gap and another ranking of the magnetic orders.", "The moments on uranium are the spins alone, without the orbital moment, which opposes the spin and is usually as large or larger. The real moments on uranium, and their order, may be quite different, or they may vanish."], "caution": "Some of these results are doubtful; see the notes after them.", "values": {"magnetic_order": "antiferromagnetic", "kind_of_order_is_decided_in_this_method": true, "net_moment_μB_per_formula_unit": 0.0, "site_moments_μB": {"U": [1.86, -1.86], "Te1": [0.09, -0.09]}, "with_spin_orbit": {"sizes_of_spin_moments_μB": {"U": 1.65}}, "without_it_on_the_same_k_points": {"sizes_of_spin_moments_μB": {"U": 1.86}}, "list_of_orders": [{"order": "spins opposed in half of the U–U pairs at 4.48 Å, half at 8.01 Å and half at 8.28 Å", "energy_meV_per_magnetic_atom": -152}, {"order": "the ground state's order (spins opposed in all of the U–U pairs at 4.48 Å, all at 8.01 Å and none at 8.28 Å)", "energy_meV_per_magnetic_atom": -123}, {"order": "spins opposed in all of the U–U pairs at 4.48 Å, all at 8.01 Å and all at 8.28 Å", "energy_meV_per_magnetic_atom": -120}, {"order": "spins opposed in all of the U–U pairs at 4.48 Å, none at 8.01 Å and all at 8.28 Å", "energy_meV_per_magnetic_atom": -117}, {"order": "parallel spins", "energy_meV_per_magnetic_atom": 0}]}, "structure": {"cell": {"a": 8.301, "b": 9.368, "c": 7.825, "beta": 109.28}, "sites": [["Tl", "2e", 0, 0.1013, 0.25], ["Tl", "2e", 0, 0.6218, 0.25], ["Tl", "2f", 0.5, 0.8886, 0.25], ["U", "2f", 0.5, 0.3819, 0.25], ["Te", "4g", 0.2734, 0.1601, 0.0306], ["Te", "4g", 0.2859, 0.3879, 0.5005]], "relaxed_in": "r²SCAN+rVV10", "starting_structure": "a calculated one from the Alexandria database"}, "ground_state": {"method": "r²SCAN+rVV10", "program": "dft", "energy_above_hull_meV_per_atom": 39}, "notes_on_the_results": {"notes": ["By their coarse meshes of k-points, the list's energies can be several meV off.", "Spins are opposed in all of the U–U pairs at 4.49 Å. The spins form alternating (1 0 −2) layers, 3.9 Å apart.", "This is the lowest state found from ten collinear starts. The list's distances and energies, per U, are from rougher runs with fewer k-points, on the structure relaxed from parallel spins. With the two compared states relaxed and with the full k-points, this state lies 14.3 meV per U below parallel spins. The order that is lowest in the list was relaxed too, and ended clearly higher. The list leaves out further states, from −115 up.", "The list's differences are far larger than the final runs', so its states probably have other fillings of the orbitals, and those differences aren't couplings of the spins.", "The ground state's band edges weren't searched for again with spin–orbit coupling, so its gap with that may be too wide.", "In r²SCAN+rVV10, a gap as narrow as this crystal's is often half the real one, or less."]}}